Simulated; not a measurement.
{"step": "CH3CH2CHC* → CH3CHCHC* + H*", "face": "NiSi(010)", "about": "Part of a network of reactions for the thermal atomic layer deposition of NiSi on itself. The slab was cut from the crystal at rev-vdW-DF2's lattice (a = 5.156, b = 3.364, c = 5.600 Å), and is 6.7 Å thick, with its lowest 40% of atoms held and Ni and Si outermost. In rev-vdW-DF2 its surface energy is 16% above that of the lowest face that was tried, (111), at chemical potentials midway between those of the film's equilibria with its two neighbouring solids. In rev-vdW-DF2's tests of this slab with Cl, CO and an adatom, a finer k-mesh than the energies' moved an energy of adsorption by up to 0.01 eV (0.9%), a wider cell (where the site was the same) by 0.05 eV (3.9%), and more held layers by 0.03 eV (2.3%), where the percentages are of those energies' mean size. Large adsorbates in the wide cell also shift the top atoms sideways, by up to 0.5 Å, which those tests don't cover. ", "method": "Plane-wave PAW DFT in our DFT code. rev-vdW-DF2 made the structures and vibrations, from starts that learned potentials proposed, and r²SCAN+rVV10, optB88-vdW and RPBE are single points on those structures. optB88-vdW is close kin to rev-vdW-DF2, so their agreement shows little, and RPBE has no dispersion, so it binds large fragments too weakly. A star marks what is adsorbed. Each fragment is alone in its cell on a clean face, where a film that grows is crowded and rough. Energies are electronic, with no zero-point energy unless they say so. The slab is Ni40Si40, with its lowest 32 atoms held, in a cell of 1.16 nm² by 25 Å, with a dipole correction. Its k-mesh is 2×2 shifted for structures and 3×3 shifted for energies, which are extrapolated from a Gaussian smearing of 0.2 eV. Each energy had a search for lower electronic states. rev-vdW-DF2's also tested for a magnet, and the other methods have spin only where it found one. Wavenumbers are with the slab held still, so by the reduced mass the stretch of a bond to one of its atoms is too low, by up to about half where that atom is much the lighter. Reactants and products are each at their lowest found, and apart, from runs that aren't among those timed here. Atoms count as bonded within 1.22 times the sum of their covalent radii plus 0.1 Å, and hollows of different stacking aren't told apart.", "search": "The learned potential PET-MAD began 18 scans and 40 guesses with the bonds half made, and refined the lowest, which it also tried at 24 other places. Another learned potential climbed from 32 copies of the lowest tops. DFT tried 4 of the lowest paths, and a lower one may exist. Moves between sites and conformers are taken to be faster than the step. One calculator jumped between all these structures, which is the likely cause of any warning on its trajectory's energy.", "known_errors": ["Against 15 barriers of small molecules on Ru, Rh, Ir and NiAl, derived from measurements (three are those of functionals that match molecular beams, one of them RPBE), the mean absolute error was 0.41 eV (46% of the mean size) in rev-vdW-DF2, 0.50 (55%) in r²SCAN+rVV10, 0.35 (39%) in optB88-vdW and 0.16 (18%) in RPBE. On average rev-vdW-DF2 put the 7 from the gas 0.56 eV (77%) too low, the 5 splittings on the surface 0.29 eV (31%) too low and the 3 recombinations 0.28 eV (22%) too high. In rev-vdW-DF2, 29 differences between them of over 0.2 eV (0.87 on average) were 58% off, and 86% had the right sign. So rev-vdW-DF2 missed our pass mark (0.2 eV and 25%, with differences under 50% off and 85% right in sign). RPBE met it. Trends between faces are barely tested. No measured case had a halogen, a precursor or a large ligand, or was on Mo or a silicide.", "A random 162 steps were searched again on PET-MAD alone, about three times as hard and from another seed. In rev-vdW-DF2 its top was over 0.1 eV lower (about 14% of a typical barrier) in 24, and that much higher in 11. Only 10 of the lower ones were converged saddles that lead to the products, and those were at most 0.5 eV lower.", "As a test of the program alone, VASP made r²SCAN+rVV10 single points on the same structures for 1099 steps of smaller fragments without spin. Its barriers differed from our DFT code's by a mean 0.004 eV (0.6% of their mean size), and by at most 0.03."], "outcome": "The top is a saddle that was converged on DFT's forces, with a negative curvature along its mode. DFT relaxations from its two sides gave the structures before and after it. Those could stop at 0.05 eV/Å, so either may be a shelf and no true minimum.", "top_above_the_reactants_eV": {"rev-vdW-DF2": 0.78, "r²SCAN+rVV10": 0.78, "optB88-vdW": 0.78, "RPBE": 0.82, "range": "0.04 eV, 5% of their mean size (0.00 eV without RPBE)"}, "reaction_energy_eV": {"rev-vdW-DF2": -0.24, "r²SCAN+rVV10": -0.41, "optB88-vdW": -0.21, "RPBE": -0.03, "range": "0.38 eV, 171% of their mean size (0.20 eV without RPBE)", "signs": "too near zero to tell"}, "rates": {"about": "By transition-state theory, at kT/h over the highest in free energy of the top and the two sides, with no tunnelling, diffusion or count of equivalent paths. Where two fragments meet, a constant is per site, and is to be multiplied by both coverages. The adsorbate's atoms vibrate harmonically on a rigid slab, with imaginary modes and those under 50 cm⁻¹ raised to that, which understates the entropy of what is loosely bound.", "°C": [200, 300, 400], "forward": {"rev-vdW-DF2_zero_point_change_to_the_top_eV": -0.17, "rev-vdW-DF2_prefactor_over_the_top_at_300_°C_per_s": "9.6e+12", "log10_rate_constant_per_s": {"rev-vdW-DF2": [6.4, 7.6, 8.5], "r²SCAN+rVV10": [6.4, 7.6, 8.5], "optB88-vdW": [6.4, 7.6, 8.5], "RPBE": [6.0, 7.3, 8.2], "range": [0.4, 0.3, 0.3], "range_without_RPBE": [0.0, 0.0, 0.0]}}, "backward": {"rev-vdW-DF2_zero_point_change_to_the_top_eV": -0.06, "rev-vdW-DF2_prefactor_over_the_top_at_300_°C_per_s": "4.4e+13", "log10_rate_constant_per_s": {"rev-vdW-DF2": [3.4, 5.2, 6.5], "r²SCAN+rVV10": [1.6, 3.7, 5.3], "optB88-vdW": [3.6, 5.4, 6.7], "RPBE": [5.2, 6.7, 7.8], "range": [3.6, 3.0, 2.5], "range_without_RPBE": [2.0, 1.7, 1.4]}}}, "in_rev-vdW-DF2": {"apart": {"CH3CH2CHC*": "C to 1 Ni and 2 Si; C to 1 Ni", "CH3CHCHC*": "C to 1 Ni and 2 Si; C to 1 Ni; C to 1 Si", "H*": "H to 1 Si"}, "along_the_path": {"before": {"eV_against_the_top_on_the_structures_mesh": -0.8, "parting_C4–H6_Å": 1.1, "bonded": "C to 1 Ni and 2 Si; C to 1 Ni"}, "top": {"eV_against_the_top_on_the_structures_mesh": 0.0, "parting_C4–H6_Å": 1.66, "bonded": "C to 1 Ni and 2 Si; H to 1 Si"}, "after": {"eV_against_the_top_on_the_structures_mesh": -0.28, "parting_C4–H6_Å": 2.73, "bonded": "C to 1 Ni and 2 Si; H to 1 Si"}}, "at_the_top": {"bonds_to_the_slab_Å": {"C1–Si(s)": [1.88, 1.91], "C1–Ni(s)": [2.26], "H6–Si(s)": [1.59]}, "own_bonds_Å": {"C1–C2": 1.42, "C2–C4": 1.41, "C4–C7": 1.5}, "bader_charge_e": -1.77, "bader_charges_e": {"C1": -1.41, "C2": -0.05, "C4": -0.03, "C7": 0.03}, "work_function_eV": {"clean": 5.01, "with_it": 4.43}, "d_band_centre_of_the_bonded_atoms_when_clean_eV": -1.77, "largest_move_of_a_slab_atom_Å": 0.15, "wavenumbers_cm-1": "708i 55 110 130 204 233 288 392 451 511 693 719 793 875 919 983 1095 1178 1205 1282 1355 1385 1424 1436 1535 2926 2964 2985 2999 3020", "structure_Å": "C1 0.00 0.00 0.95; C2 0.68 0.64 2.02; H3 1.61 0.20 2.42; C4 0.22 1.82 2.63; H5 -0.87 2.00 2.57; H6 0.28 3.01 1.48; C7 0.97 2.49 3.73; H8 0.75 2.00 4.70; H9 0.69 3.54 3.84; H10 2.06 2.43 3.56; Si(s) 0.53 -1.59 0.10; Si(s) -1.38 0.90 0.00; Ni(s) 2.02 0.22 -0.04; Si(s) 0.70 3.60 0.05"}}, "run_times": ["a search for a fragment's poses with the learned potential PET-MAD (90 atoms): 751 s on 16 vCPUs (AMD EPYC).", "a search for a step's saddles with the learned potential PET-MAD (90 atoms): 702 s on 16 vCPUs (AMD EPYC).", "rev-vdW-DF2 search for a saddle and its ends in our DFT code, with the learned potential PET-MAD choosing the steps, 2 runs (90 atoms): 464 to 971 s each on 16 vCPUs (AMD EPYC, Intel Xeon).", "rev-vdW-DF2 relaxation of a slab in our DFT code (80 atoms): 40 s on 16 vCPUs (Intel Xeon).", "rev-vdW-DF2 single point on a slab in our DFT code, with a search for lower electronic states, 3 runs (80 to 90 atoms): 38 to 545 s each on 16 vCPUs (Intel Xeon).", "r²SCAN+rVV10 single point on a slab in our DFT code, with a search for lower electronic states, 2 runs (80 to 90 atoms): 283 to 477 s each on 16 vCPUs (Intel Xeon).", "optB88-vdW single point on a slab in our DFT code, with a search for lower electronic states, 2 runs (80 to 90 atoms): 35 to 95 s each on 16 vCPUs (AMD EPYC, Intel Xeon).", "RPBE single point on a slab in our DFT code, with a search for lower electronic states, 2 runs (80 to 90 atoms): 28 to 49 s each on 16 vCPUs (AMD EPYC).", "searches for saddles and their ends with a learned potential, and not DFT (90 atoms): 27 s on one shared H100.", "rev-vdW-DF2 force constants of an adsorbate by finite differences in our DFT code, 2 runs (90 atoms): 593 to 1,348 s each on 16 vCPUs (AMD EPYC, Intel Xeon)."]}